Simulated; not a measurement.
{"formula": "Ca3GeTe4", "space_group": "Pmn2_1", "property": "orbital make-up of the electronic states", "method": {"name": "r²SCAN+rVV10, with Löwdin's projections of the states", "program": "our DFT code", "known_error": "In our tests on 61 crystals, our DFT code and VASP agreed within 0.05 eV on a centre and 1 point on a share nine times in ten, but another choice of orbitals often changes a share by 10 to 60% of itself, and typically moves a centre by 0.1 eV, or by 0.3 for an early metal's d and 0.7 for a metal's p."}, "notes": ["Our DFT code projects the states on free atoms' orbitals, made orthogonal by Löwdin's method, and our own script averages over energy, so counts and shares are approximate.", "A shell's centre is the mean energy of the middle 80% of its filled states, over all its element's atoms, and its marks are the means around their 10% and 90% points. Its count includes its share of the bonds, so a formally empty shell has one too.", "Energies are from the valence-band top, and states are counted down to −17 eV. A shell may have gaps between its marks, so its centre is a mean and needn't be a level. Weight in a distant band can pull a mark far out, and the centre too.", "The shares of the highest filled and the lowest empty state are means over any states that are degenerate with them. Those within 0.3 eV can differ, since a flatter band nearby can outweigh that state.", "The rest of the states lies in shells that aren't named, such as most elements' outer s, or in no orbital, as between the atoms. Most metals' empty p shells aren't projected on, so their neighbours' counts and shares take in part of that weight.", "The empty d shell of Ca is projected on for the shares, and not for the counts.", "The d shell of Ca is wide enough to take in part of the neighbours' states, so its weight in the filled states can be too high.", "These states are calculated without spin–orbit coupling, which would split Te 5p.", "The remaining notes are on the crystal's structure and ground state.", "The gap in r²SCAN+rVV10 is typically 20 to 30% too narrow, by our tests.", "With spin–orbit coupling a gap in r²SCAN+rVV10 is usually too narrow, so it needn't be nearer the real one than the gap without."], "structure": {"cell": {"a": 12.582, "b": 6.309, "c": 6.31}, "sites": [["Ca", "2a", 0, 0.2454, 0], ["Ca", "4b", 0.25, 0.2491, 0.4967], ["Ge", "2a", 0, 0.7849, 0.5355], ["Te", "2a", 0, 0.2264, 0.5021], ["Te", "2a", 0, 0.7479, 0.977], ["Te", "4b", 0.2441, 0.7497, 0.4975]], "relaxed_in": "r²SCAN+rVV10", "starting_structure": "a calculated one from the Alexandria database"}, "values": {"filled_shells": {"Ge 4s": {"electrons_per_atom": 1.9, "centre_eV": -6.66, "lower_mark_eV": -10.7, "upper_mark_eV": -0.5}, "Ge 4p": {"electrons_per_atom": 2.1, "centre_eV": null, "lower_mark_eV": null, "upper_mark_eV": -0.8}, "Te 5s": {"electrons_per_atom": 1.8, "centre_eV": -10.25, "lower_mark_eV": -11.0, "upper_mark_eV": -8.8}, "Te 5p": {"electrons_per_atom": 5.1, "centre_eV": -1.68, "lower_mark_eV": -3.1, "upper_mark_eV": -0.6}}, "shares_within_0.3_eV_of_the_valence_band_top_percent": {"Te 5p": 66, "Ge 4s": 14, "Ca 3d": 11, "Ge 4p": 7, "the rest": 2}, "shares_within_0.3_eV_of_the_conduction_band_bottom_percent": {"Ge 4p": 67, "Te 5p": 12, "Ca 3d": 7, "Te 5s": 6, "Ge 4s": 3, "the rest": 6}, "shares_of_the_highest_filled_state_percent": {"Te 5p": 48, "Ge 4s": 26, "Ca 3d": 17, "Ge 4p": 7, "the rest": 2}, "shares_of_the_lowest_empty_state_percent": {"Ge 4p": 71, "Te 5p": 9, "Te 5s": 7, "Ca 3d": 6, "Ge 4s": 2, "the rest": 6}}, "ground_state": {"method": "r²SCAN+rVV10", "program": "our DFT code", "energy_above_hull_meV_per_atom": 38, "magnetic_order": "none"}, "notes_on_the_results": {"notes": ["Part of Ge 4p lies far down, among the s bands, which pull its lower mark down to −9.2 eV, and can pull its centre too, which comes out at −3.00 eV, so neither is given as a value."]}, "run_times": {"this_property": ["Our DFT code, r²SCAN+rVV10 single point with density of states, 2 runs (16 atoms, 48 k-points, 405-point k-mesh for the density of states): 74 to 81 s each on 16 vCPUs (AMD EPYC).", "Of these, the runs added for the analysis of the shells (methods run: r²SCAN+rVV10) used 22 vCPU-minutes.", "Of these, the runs added for the analysis of the band edges (methods run: r²SCAN+rVV10) used 20 vCPU-minutes.", "A calculation may also rest on runs that weren't added for it."]}}